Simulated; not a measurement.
{"formula": "TiIrGa", "space_group": "P-62m", "property": "relaxed structure and formation energy", "method": {"name": "r²SCAN", "program": "dft", "known_error": "On alloys and other crystals with few anions or none in our tests, it missed measured formation enthalpies by 0.05 eV per atom and volumes by 1.5% on average. Its competing phases and elements may have used one too. Put on one zero, their energies agreed within 0.13 meV per atom in nine of ten, but about one magnetic run in fifty ended in another state."}, "notes": ["A learned potential took the relaxation's first steps, and DFT finished it. No distortion of lower symmetry was looked for, except any that an order of spins or orbitals brings, so the crystal may be unstable against one.", "The values with spin–orbit coupling rest on a further run, with no atom moved. All the others leave it out.", "The hull is built from a list of measured and predicted phases of these elements, in the same method. Most of those were relaxed by a learned potential and then loosely by DFT, which in a few left the potential's cell as it was.", "In our tests the cohesive energies of 22 transition metals missed by 0.4 eV per atom on average, and a compound carries its elements' errors in proportion.", "The states at the Fermi level are averaged over about 0.1 eV.", "A label such as Ir1 counts that element's sites, in the structure's order.", "The formation energy is relative to ω-Ti (lower in r²SCAN than its usual form), fcc Ir and α-Ga.", "Our list of phases has no other structure of this formula, so none was compared."], "values": {"formation_energy_eV_per_atom": -0.865, "energy_above_hull_meV_per_atom": 0, "cohesive_energy_eV_per_atom": 5.75, "band_gap_eV": 0.0, "states_at_fermi_level_per_eV_per_atom": 0.14, "unenhanced_sommerfeld_coefficient_mJ_per_K2_per_mol_of_atoms": 0.33, "density_g_per_cm3": 11.44, "volume_Å3_per_atom": 14.99, "magnetic_order": "none", "formation_energy_with_spin_orbit_eV_per_atom": -0.86, "band_gap_with_spin_orbit_eV": 0.0, "states_at_fermi_level_with_spin_orbit_per_eV_per_atom": 0.14, "dimensions_of_bonding": 3, "is_polar": false, "nearest_neighbours_Å": {"Ir–Ga": 2.56, "Ti–Ir": 2.71}, "neighbours": {"Ti": "5 Ir (4 at 2.71 and 1 at 2.75 Å), 6 Ga (2 at 2.82 and 4 at 2.90 Å) and 2 Ti at 2.98 Å", "Ir1": "6 Ga at 2.56 Å, 3 Ti at 2.75 Å and 2 Ir at 2.98 Å", "Ir2": "3 Ga at 2.59 Å, 6 Ti at 2.71 Å and 2 Ir at 2.98 Å", "Ga": "4 Ir (2 at 2.56 and 2 at 2.59 Å), 6 Ti (2 at 2.82 and 4 at 2.90 Å) and 2 Ga at 2.98 Å [anticuboctahedron]"}, "lowest_mixture_of_other_formulas": [{"formula": "Ti2IrGa3", "space_group": "P6_3/mmc", "share_of_atoms": 0.5, "formation_energy_eV_per_atom": -0.654, "structure_is_from": "Alexandria"}, {"formula": "Ir2TiGa", "space_group": "I4/mmm", "share_of_atoms": 0.333, "formation_energy_eV_per_atom": -0.874, "structure_is_from": "OQMD"}, {"formula": "TiIr", "space_group": "Cmmm", "share_of_atoms": 0.167, "formation_energy_eV_per_atom": -0.957, "structure_is_from": "OQMD"}], "energy_above_that_mixture_meV_per_atom": -87}, "structure": {"cell": {"a": 7.228, "c": 2.981}, "sites": [["Ti", "3f", 0.38, 0, 0], ["Ir", "1a", 0, 0, 0], ["Ir", "2d", "1/3", "2/3", 0.5], ["Ga", "3g", 0.7114, 0, 0.5]], "relaxed_in": "r²SCAN", "before_relaxation": {"source": "a calculated one from the Alexandria database", "space_group": "P-62m", "cell": {"a": 7.294, "c": 2.982}, "sites": [["Ti", "3f", 0.3782, 0, 0], ["Ir", "1a", 0, 0, 0], ["Ir", "2d", "1/3", "2/3", 0.5], ["Ga", "3g", 0.7099, 0, 0.5]]}}, "notes_on_the_results": {"notes": ["The relaxed crystal is itself among the listed phases, one from Alexandria.", "No lower state came from starting with parallel spins.", "It has no gap, as the valence and conduction bands overlap, by at least 0.55 eV.", "With spin–orbit coupling it has no gap, as the valence and conduction bands overlap by at least 0.65 eV. Without it there is none, as they overlap by at least 0.55 eV. The two overlaps come from different k-points, so a change in them needn't all be the coupling's."]}, "run_times": {"relaxation_and_ground_state": ["The learned potential PET-MAD, first guess at the structure, which DFT may not use (9 atoms): 9 s on 4 vCPUs (AMD EPYC).", "r²SCAN single point, 5 runs (9 atoms): from 13 s (300 k-points, light settings) to 26 s (300 k-points, spin-polarised, light settings) on 4 vCPUs (AMD EPYC), summing to 99 s.", "r²SCAN relaxation (9 atoms, 300 k-points, 5 steps): 23 s on 4 vCPUs (AMD EPYC).", "r²SCAN single point with band energies, 2 runs (9 atoms, 468 k-points): 12 s (bands at 156 k-points) and 20 s (bands at 441 k-points) on 16 vCPUs (AMD EPYC).", "r²SCAN single point with band energies (9 atoms, 468 k-points, bands at 6 k-points): 17 s on 4 vCPUs (AMD EPYC).", "r²SCAN single point with density of states (9 atoms, 160 k-points, 1,280-point k-mesh for the density of states): 20 s on 4 vCPUs (AMD EPYC).", "r²SCAN+SOC single point with density of states (9 atoms, 160 k-points, 1,280-point k-mesh for the density of states): 21 s on 16 vCPUs (AMD EPYC).", "r²SCAN+SOC single point with band energies (9 atoms, 160 k-points, bands at 10 k-points): 35 s on 4 vCPUs (AMD EPYC).", "Together these used 28 vCPU-minutes."]}}